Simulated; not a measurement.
{"film": "amorphous In–Ga–Zn oxide (In:Ga:Zn = 1:2:1)", "defect": "one H in an oxygen vacancy", "method": "Plane-wave PAW DFT in VASP 6.6.1, with the potentials In_d, Ga_d_GW, Zn, O and H, at 450 eV, in a periodic amorphous cell of about 72 metal atoms, made self-consistent at the one k-point (¼, ¼, ¼). Each run begins with a rough one in PBEsol, which in a charged cell gives a BRMIX warning, as it starts from neutral atoms. Every run is a single point at a structure that r²SCAN relaxed in our DFT code, in a cell that a learned potential had quenched. A defect's structure is a minimum from a search about one site. It needn't be the lowest there, nor its charge the stable one. The cell has one defect for about 100 O, and a uniform background cancels any charge. Its O are matched to the perfect film's by the least movement, which also names any vacant site, and a distance from the defect is from the nearest of that site and its H. r²SCAN and LAK are meta-GGAs, and HSE06 is a screened hybrid. A shift is a core electron's binding energy, as XPS sees it, less its element's mean in the perfect cell. An initial-state shift has no hole, and is that of the depth of r²SCAN's 1s level, for the metals too. A shift with the hole comes from the cost in total energy of taking an electron from one atom's O 1s, In 3d, Ga 2p or Zn 2p shell and out of the cell, while the valence electrons relax, without spin, and the atoms and the other core electrons are held. That cost less the 1s level's depth is set against its mean over eight O, or two atoms of that metal, drawn at random from the perfect cell, and the difference is added to the initial-state shift. A defect's cell is aligned with the perfect one on the levels of the half of the atoms that lie furthest from the defect. The atoms described are any hydroxyl's O, the nearest metal to any H on metal and, where electrons are trapped, the nearby metal or pair of metals whose spheres gain most s electrons in r²SCAN. Beside an H, those must also match the metals that hold the electrons in our DFT code. If that leaves no O or no metal, the most changed one is added, which is that within 4 Å whose 1s level the defect moves most, up or down. In, Ga and Zn count as bonded to O within 2.65, 2.35 and 2.5 Å, and to H within 2.45, 2.2 and 2.25, and H to O within 1.3.", "film's_making": "The film is modelled by 8 cubic, periodic and stoichiometric cells of 171 atoms, with no surface and no hydrogen of their own. A learned potential cooled each from a melt, at 10 K/ps from 1,900 to 700 K, at no pressure. r²SCAN relaxed the cells to zero pressure, though a cube keeps a shear stress of about 1 GPa, and aged them: it put a vacancy (neutral, and +2) or a proton at each O, or a hydride beside each metal atom, relaxed, undid that and relaxed again, and kept any form that was over 0.04 eV lower with no O–O or metal–metal bond. A wider search can still find lower ones. A sputtered or ALD film isn't made so, and its structure may differ.", "known_errors": "An initial-state shift can have the wrong sign beside a defect: in our first 450 or so defects, r²SCAN's hole added 0.4 to 1.0 eV at a hydroxyl, and took 0.3 to 1.0 eV from a metal with trapped electrons, 0.2 ± 0.1 from a hydride's metal and 0.1 ± 0.2 from an O beside a vacancy. Beside a charged defect that was alone, with no free carriers, the shifts would be roughly 0.2 eV higher for each positive charge and lower for each negative one, which can be 100% of them, and that isn't added. The few drawn atoms leave the zero of the shifts with a hole unsure by about 0.04 eV, or 8% of a shift of 0.5 eV. In five defects' cells, a cutoff of 600 eV or four k-points moved r²SCAN's shifts by at most 0.01 eV, or 2% of their mean size. Between gases, such shifts were within about 5% of those of PySCF with all electrons, though each metal had only two or three gases. No larger cell was tried, and no second code has repeated a film.", "lab_check": "Against hydroxyls' measured O 1s shifts in eight crystalline hydroxides and oxyhydroxides, r²SCAN's were 14% (0.16 eV) off on average, mostly too small, which passes our bar of 25%. LAK's and HSE06's were 12% off. In amorphous InGaZnO₄, ZnGa₂O₄ and ZnAl₂O₄, seven separations of O 1s from a metal's line, less the same in that metal's own oxide, were 92% (0.23 eV) off in r²SCAN, which misses that bar, though the sources themselves scatter by 0.1 to 0.3 eV. The shifts of metal–metal bonds in GaSe and InSe had the right sign and were 33% too small, but are too few for a test. No shift at a vacancy or a hydride was checked.", "series": "XPS shifts: single H atoms in oxygen vacancies in amorphous In–Ga–Zn oxide (In:Ga:Zn = 1:2:1)", "cell": {"name": "cell 3, site 150", "atoms_with_no_defect": "In18 Ga36 Zn18 O99", "side_Å": 12.83, "film's_density_g/cm³": 5.66}, "charge": "+1", "hydrogen_is": "H on metal", "metals_about_the_vacant_site_in_the_perfect_film": "InGa2Zn", "atoms_within_4_Å_of_the_defect_or_described_below,_by_their_numbers_in_this_cell,_xyz_in_Å": "the vacant site: -0.21 0.03 -0.11; H 170: 0.00 0.00 0.00; Zn 71: 1.21 -0.98 -0.77; In 17: 0.35 1.69 0.90; Ga 53: -1.88 -1.32 0.90; O 120: -1.25 2.15 -0.65; O 148: 1.47 -2.12 0.78; O 95: 1.19 0.31 2.41; O 152: -1.37 -2.45 -0.49; O 158: -2.99 0.10 0.55; Ga 19: -0.95 1.56 -2.43; Ga 21: 0.85 -1.51 2.44; O 91: 2.82 0.08 -1.01; O 100: -1.00 -1.51 2.46; O 136: -1.88 -0.05 -2.69; O 166: 0.82 -1.71 -2.55; O 150: 1.30 2.97 -0.54; O 147: 0.79 1.37 -2.95; O 98: -1.27 2.44 2.05; Zn 66: 2.35 1.79 -1.71; Zn 70: -2.87 2.09 0.60; In 9: -1.22 -2.16 -2.58", "about_this_form": ["A wider search in r²SCAN has since found a lower form at this site and charge.", "The film doesn't go back once this defect is undone, so its changes include a lasting rearrangement."], "atoms": [{"line": "O 1s of atom 158", "is": "the most changed O within 4 Å", "neighbours_(and_how_many_O_each_metal_has)": "Ga at 1.83 Å (4 O), Ga at 1.85 Å (4 O), Zn at 1.99 Å (5 O)", "from_the_defect_Å": 2.86, "in_the_perfect_film": "Ga at 1.84 Å (5 O), Ga at 1.86 Å (5 O), Zn at 1.98 Å (5 O)", "moved_from_there_Å": 0.08, "initial-state_shift_in_r²SCAN_eV": 0.39, "of_which_the_change_from_the_perfect_film_eV": 0.3, "shift_with_the_hole_eV": {"r²SCAN": 0.55, "LAK": 0.56, "HSE06": 0.55}}, {"line": "Zn 2p of atom 71", "is": "the nearest metal to an H on metal", "neighbours": "O at 1.94, 1.94 and 1.96 Å; H at 1.74 Å; nearest metal Zn at 3.14 Å", "from_the_defect_Å": 1.74, "in_the_perfect_film": "O at 1.93, 1.94, 1.95 and 2.03 Å; nearest metal Ga at 3.10 Å", "moved_from_there_Å": 0.17, "initial-state_shift_in_r²SCAN_eV": 0.04, "of_which_the_change_from_the_perfect_film_eV": 0.47, "shift_with_the_hole_eV": {"r²SCAN": -0.27, "LAK": -0.29, "HSE06": -0.28}}], "other_atoms_within_4_Å": {"columns": "the atom (and its neighbours), its distance from the defect in Å, its initial-state shift in r²SCAN, and the change in that from the perfect film, in eV", "rows": ["In 17 (5 O and 1 H, was 5 O) 1.94 0.37 0.08", "Ga 53 (4 O, was 5 O) 2.37 0.10 0.18", "O 120 (In2GaZn, was InGaZn) 2.42 -0.34 0.21", "O 148 (InGaZn) 2.69 -0.31 -0.01", "O 95 (InGa2) 2.71 0.07 -0.11", "O 152 (InGa2) 2.76 0.05 0.18", "Ga 19 (4 O) 2.87 -0.08 0.12", "Ga 21 (4 O) 2.99 -0.21 -0.02", "O 91 (Zn3) 3.00 -0.70 0.01", "O 100 (InGa2) 3.06 0.05 0.18", "O 136 (InGa2) 3.08 0.46 0.13", "O 166 (InGaZn2) 3.17 -0.22 0.06", "O 150 (In2Zn2) 3.28 -0.12 -0.15", "O 147 (GaZn2) 3.29 -0.32 0.04", "O 98 (InGaZn2) 3.40 0.00 -0.01", "Zn 66 (4 O) 3.41 -0.48 -0.04", "Zn 70 (5 O) 3.44 0.05 0.17", "In 9 (5 O) 3.45 0.06 0.12"]}, "initial-state_shifts_in_r²SCAN_of_the_cell's_98_O": {"mean_change_from_the_perfect_film_of_the_12_within_4_Å_eV": 0.07, "greatest_eV": {"here": 0.96, "at_the_same_sites_in_the_perfect_film": 0.86}, "number_over_+0.8_eV": {"here": 2, "at_the_same_sites_in_the_perfect_film": 1}}, "rough_addition_to_the_shifts_beside_the_defect_if_it_were_alone,_with_no_background_or_free_carriers,_as_a_point_charge_in_the_film's_calculated_static_permittivity_eV": 0.21, "mean_seconds_for_one_hole_on_16_vCPUs,_with_the_last_two_starting_from_r²SCAN's_orbitals": {"the start in PBEsol": 250, "r²SCAN": 394, "LAK": 434, "HSE06": 2536}, "run_times": ["r²SCAN ground state, with core levels and field gradients, in VASP, 2 runs (171 atoms): 652 to 829 s each on 16 vCPUs (AMD EPYC, Intel Xeon).", "single points with a core hole in r²SCAN, then LAK, then HSE06, in VASP, 2 runs (171 atoms): 3,013 to 4,220 s each on 16 vCPUs (AMD EPYC, Intel Xeon).", "LAK ground state, with core levels and field gradients, in VASP (171 atoms): 909 s on 16 vCPUs (AMD EPYC).", "HSE06 ground state, with core levels and field gradients, in VASP (171 atoms): 2,124 s on 16 vCPUs (Intel Xeon)."]}